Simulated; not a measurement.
{"formula": "RbPdI2Br6", "space_group": "P1", "property": "magnetic ground state among collinear orders", "method": {"name": "r²SCAN+rVV10", "program": "dft", "known_error": "On insulators without a U in our tests, it told rightly whether a magnet has a net moment or is an antiferromagnet in 124 of 135, missed measured ordered moments by 0.4 μB on average, and gave an order to 9 of 22 that really have none. Its competing phases and elements may have used any of our builds. Put on one zero, their energies agreed within 0.13 meV per atom in nine of ten, but about one magnetic run in fifty ended in another state."}, "notes": ["The moments are spins alone, and a site's is that within a sphere whose radius is about 0.4 of its atom's shortest bond.", "A label such as Br4 counts that element's sites, in the structure's order.", "The values with spin–orbit coupling rest on a further run, with no atom moved and the spins started along c. All the others leave it out.", "Without a U, the gap in r²SCAN+rVV10 of a compound with moments on an open d shell can be several times too narrow."], "caution": "Some of these results are doubtful; see the notes after them.", "values": {"magnetic_order": "antiferromagnetic", "kind_of_order_is_decided_in_this_method": false, "net_moment_μB_per_formula_unit": 0.0, "site_moments_μB": {"Pd": [0.41, -0.41], "Br4": [0.1, -0.1], "Br5": [0.11, -0.11]}, "with_spin_orbit": {"sizes_of_spin_moments_μB": {"Pd": 0.41}}, "without_it_on_the_same_k_points": {"sizes_of_spin_moments_μB": {"Pd": 0.41}}, "list_of_orders": [{"order": "the ground state's order (spins opposed in none of the Pd–Pd pairs at 7.12 Å, none at 7.14 Å and all at 8.59 Å)", "energy_meV_per_magnetic_atom": -10.2}, {"order": "spins opposed in none of the Pd–Pd pairs at 7.12 Å, all at 7.14 Å and all at 8.59 Å", "energy_meV_per_magnetic_atom": -9.5}, {"order": "spins opposed in all of the Pd–Pd pairs at 7.12 Å, all at 7.14 Å and none at 8.59 Å", "energy_meV_per_magnetic_atom": -8.6}, {"order": "spins opposed in all of the Pd–Pd pairs at 7.12 Å, none at 7.14 Å and all at 8.59 Å", "energy_meV_per_magnetic_atom": -7.6}, {"order": "parallel spins", "energy_meV_per_magnetic_atom": 0}]}, "structure": {"cell": {"a": 7.144, "b": 8.412, "c": 8.588, "alpha": 91.64, "beta": 112.58, "gamma": 125.72}, "sites": [["Rb", "1a", 0, 0, 0], ["Pd", "1a", 0.0941, 0.6131, 0.6901], ["I", "1a", 0.7469, 0.8568, 0.3278], ["I", "1a", 0.7768, 0.4379, 0.0737], ["Br", "1a", 0.117, 0.9192, 0.6452], ["Br", "1a", 0.1241, 0.3463, 0.7667], ["Br", "1a", 0.4289, 0.7438, 0.5977], ["Br", "1a", 0.4362, 0.8688, 0.0327], ["Br", "1a", 0.7085, 0.3466, 0.3551], ["Br", "1a", 0.7153, 0.4766, 0.7464]], "relaxed_in": "r²SCAN+rVV10", "starting_structure": "a calculated one from the Alexandria database"}, "ground_state": {"method": "r²SCAN+rVV10", "program": "dft", "energy_above_hull_meV_per_atom": 103}, "notes_on_the_results": {"notes": ["Its opposed spins lie so far apart that its lead over parallel ones probably comes from another filling of the orbitals, and not from their coupling, so the kind of order isn't decided.", "By their coarse meshes of k-points, the list's energies can be several meV off.", "The crystal's relaxation moved far from the starting structure.", "Spins are parallel out to 8.41 Å, and opposed in all of the Pd–Pd pairs at 8.59 Å and in all at 8.61 Å. The spins form alternating (001) layers, 7.5 Å apart.", "This is the lowest state found from 13 collinear starts. The list's distances and energies, per Pd, are from rougher runs with fewer k-points, on the structure relaxed from parallel spins. With the two compared states relaxed and with the full k-points, this state lies 13.2 meV per Pd below parallel spins. The list leaves out further states, from −7.2 up."]}}